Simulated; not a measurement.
{"formula": "BaLaBiNiO6", "space_group": "P1", "property": "band gap and magnetic moments under pressure", "method": {"name": "r²SCAN+U (U = 2.4 eV on Ni), from cells of slightly less and more volume with the shape and atoms relaxed, at 0 K", "program": "dft", "known_error": "In our tests of r²SCAN on nine mostly stiff crystals without moments, the gap's dE/d ln V was on average 1.0 eV from the measured one and its dE/dP 7 meV per GPa, though a soft crystal's error per GPa can be many times that, and those tests say nothing of a magnet's slopes."}, "notes": ["The slopes leave out spin–orbit coupling, which can change them.", "The remaining notes are on the crystal's structure and ground state.", "In our tests on oxides of divalent Mn or Ni, the gap in r²SCAN with a U was mostly too narrow, by up to 1.8 eV.", "r²SCAN+U can choose the wrong magnetic order, or give one to a crystal that really has none."], "caution": "Some of these results are doubtful; see the notes after them.", "structure": {"cell": {"a": 5.783, "b": 5.785, "c": 5.802, "alpha": 119.53, "beta": 119.63, "gamma": 90.36}, "sites": [["Ba", "1a", 0, 0, 0], ["La", "1a", 0.4877, 0.5181, 0.0034], ["Bi", "1a", 0.7516, 0.2515, 0.5027], ["Ni", "1a", 0.2499, 0.7521, 0.5026], ["O", "1a", 0.0493, 0.4485, 0.4939], ["O", "1a", 0.0517, 0.5197, 0.0062], ["O", "1a", 0.4772, 0.9534, 0.9995], ["O", "1a", 0.4914, 0.0972, 0.5899], ["O", "1a", 0.5337, 0.5333, 0.4648], ["O", "1a", 0.9302, 0.9258, 0.462]], "relaxed_in": "r²SCAN+U (U = 2.4 eV on Ni)", "starting_structure": "a calculated one from the Alexandria database"}, "values": {"gap_slope_with_pressure_meV_per_GPa": 2.4, "gap_slope_with_log_volume_eV": -0.31, "least_direct_gap_slope_with_log_volume_eV": -0.28, "log_moment_slope_with_log_volume": 0.1, "hydrostatic_bulk_modulus_GPa": 129}, "ground_state": {"method": "r²SCAN+U", "program": "dft", "energy_above_hull_meV_per_atom": 33, "band_gap_eV": 1.22, "band_gap_with_spin_orbit_eV": 1.24, "magnetic_order": "antiferromagnetic"}, "notes_on_the_results": {"notes": ["With 2% less and more volume (steps of 0.02 in ln V), and the shape and atoms relaxed, in the same magnetic order, the pressure changes by +2.71 and −2.45 GPa, which is a bulk modulus of 129 GPa. Each 1% of volume changes a by 0.38%, b by 0.39% and c by 0.30%, and the angles too.", "The r²SCAN+U gap changes by +7 meV when squeezed and by −5 meV when stretched, so dE/d ln V is −0.31 eV and dE/dP is 2.4 meV per GPa.", "The least direct gap changes by +6 meV when squeezed and by −5 meV when stretched, so its dE/d ln V is −0.28 eV and its dE/dP is 2.2 meV per GPa.", "The integral of the spin density's size, which is 0.20 μB per atom, changes by −0.21% when squeezed and by +0.19% when stretched, so d ln m/d ln V is 0.10.", "A slope of under 1 eV in the volume is within the method's error, so even its sign is unsure.", "The remaining notes are on the crystal's structure and ground state.", "The crystal's relaxation began in space group Cm with 10 atoms in the primitive cell, and didn't keep that symmetry."]}, "run_times": {"this_property": ["r²SCAN+U relaxation in a fixed cell, 9 runs (20 atoms, 150 k-points, spin-polarised): from 56 s (1 step) to 2.5 min (5 steps) on 16 vCPUs (AMD EPYC), summing to 17 min.", "r²SCAN+U single point with band energies, 3 runs (20 atoms, 150 k-points, bands at 37 k-points, spin-polarised): 45 to 48 s each on 16 vCPUs (AMD EPYC), summing to 2.3 min.", "Together these used 5.1 vCPU-hours."]}}